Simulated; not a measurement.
{"formula": "VRuAs", "space_group": "F-43m", "property": "point defect", "of": {"defect": "S on As's site"}, "method": {"name": "HSE06 supercell at one k-point, with the atoms held where r²SCAN left them after a search in PBEsol, and corrected for its size", "program": "VASP 6.6.1, with our DFT code for the band gap and the permittivities, and pydefect 0.10.1 for the correction"}, "notes": ["Charges from +1 to −1 were calculated, in a supercell of 48 atoms whose images lie 10.0 Å apart. There, at one mean-value k-point, away from Γ, VASP relaxed eleven defect structures with PBEsol, and then, with r²SCAN, the best at each charge that the defect held. A relaxation stops, often at its first step in the second functional, once it is predicted to gain under 4 meV more in the first or 8 meV in the second, and that gain is counted. One that runs out of steps may have up to 50 meV left. The size correction (after Kumagai and Oba) uses a static permittivity of 45.", "Only the nearest neighbours are listed, so longer bonds may be left out."], "caution": "Some of these results are doubtful; see the notes after them.", "structure": {"cell": {"a": 5.75}, "sites": [["V", "4a", 0, 0, 0], ["Ru", "4c", 0.25, 0.25, 0.25], ["As", "4b", 0.5, 0.5, 0.5]], "relaxed_in": "r²SCAN", "starting_structure": "a calculated one from the Open Quantum Materials Database"}, "values": {"host_band_gap_eV": 1.16}, "ground_state": {"method": "r²SCAN", "program": "our DFT code", "energy_above_hull_meV_per_atom": 0, "magnetic_order": "none"}, "notes_on_the_results": {"notes": ["VASP then ran HSE06 on two of the defect's structures and on the perfect cell, with the atoms held. Those are the states that were stable in r²SCAN or might become so, and the hybrid hasn't tested any other charge. The valence-band top is the perfect cell's highest level, moved by r²SCAN's step from its k-point to the true top, and the gap of 1.2 eV is HSE06's by our DFT code.", "A carrier is widely spread in the hybrid. In so small a cell its exchange with itself and the size correction then make its level too deep, so that isn't settled.", "As the Fermi level rises through the gap, the defect's charge seems to go from +1 to 0. (+1/0) isn't settled, and came out 0.97 eV above the valence-band top and 0.20 eV below the conduction-band bottom. No negative state was found to be stable in the gap.", "Counting from the valence-band top, the study from r²SCAN's energies, in the same gap, has (+1/0) shallow, under 0.01 eV from the conduction-band bottom by a hydrogen-like model.", "At a charge of +1, it has 4 Ru at 2.41 Å and 6 V at 2.88 Å, where As had 4 Ru at 2.49 Å and 6 V at 2.87 Å. At a charge of 0, with one unpaired electron, it has 4 Ru at 2.42 Å and 6 V at 2.88 Å, where As had 4 Ru at 2.49 Å and 6 V at 2.87 Å.", "At a charge of 0 a carrier has a wide orbital, which in so small a cell gains up to 0.17 eV too much by exchange with itself, so it may be bound that much less.", "At a charge of 0 the host's own atoms have taken moments in the hybrid, which the runs without spin lack. That can make it far too stable, so these levels and energies can't be trusted. At a charge of −1 the extra electrons spread widely from each of the search's usual starting structures that settled in PBEsol, whose conduction band lies too low. So four distorted starting structures were relaxed again at a k-point where that band lies 0.29 eV higher. None gave a settled structure with those electrons localised in the gap. A DX centre isn't ruled out.", "The remaining notes are on the crystal's structure and ground state.", "Learned potentials relaxed some other structures of this formula and put them higher, and DFT didn't calculate them, so one may still be lower.", "In r²SCAN, a gap as narrow as this crystal's is often half the real one, or less."], "on_the_method": {"known_error": "Twenty donors' levels were 0.13 eV from measured ones on average, but the eight deeper than 0.1 eV were 0.3 off and the worst 1.2."}}, "run_times": {"this_property": ["Our DFT code, r²SCAN single point (3 atoms, 6×6×6 k-mesh): 5 s on 4 vCPUs (AMD EPYC).", "Our DFT code, HSE06 single point with band energies (3 atoms, 7×7×7 k-mesh, bands at 7 k-points): 45 s on 16 vCPUs (AMD EPYC).", "Our DFT code, r²SCAN single point with band energies (3 atoms, 7×7×7 k-mesh, bands at 4 k-points): 5 s on 4 vCPUs (AMD EPYC).", "Our DFT code, r²SCAN DFPT Γ-point phonons, permittivity and Born charges with their ground state (3 atoms, 8×8×8 k-mesh, further k-points of its own for the field's response): 19 s on 4 vCPUs (AMD EPYC).", "pydefect, finite-size charge corrections, 10 runs: 2 to 3 s each on 4 vCPUs (AMD EPYC), summing to 27 s.", "Its runs, timed or not, include those on the perfect crystal, and the semilocal search for the defect's structures."]}}